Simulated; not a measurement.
{"formula": "Co0.746Pt0.254", "space_group": "Fm-3m", "property": "random alloy", "of": {"alloy": "Co1-xPtx", "x": 0.254}, "method": {"name": "r²SCAN on a special quasirandom cell of 63 atoms, at 0 K and without the entropy of mixing", "program": "The DFT code, and icet 4.0 for the arrangement", "known_error": "In our tests on eight alloys of two metals, the mixing energy missed the measured or fitted one by 17 meV per atom on average, and by 48 in Cu–Au; but only one of those (Fe–V) had Cr, Fe or Co, and in other tests the formation energies of several compounds of these metals were 100 to 200 meV per atom off."}, "notes": ["The cell's spins were started in the ferromagnetic order that was found for Co. No other start was tried, so a lower state may exist, and a real alloy's spins may be disordered. The mixing energy is taken from each end member's own lowest state, which for Pt has no moments.", "In our tests on metals, r²SCAN made strong magnets' moments 14% too large on average, and gave moments to many that have no magnetic order, which can also shift a mixing energy.", "Spin–orbit coupling is left out, though it is strong on Pt, and can change or remove the moments, and with them the order and any gap.", "The distances are means over each shared site's 12 nearest atoms.", "The formation energy is relative to ferromagnetic fcc Co (lower in r²SCAN than its usual form) and fcc Pt.", "r²SCAN puts the magnetic metals Cr, Fe and Co too low in energy beside many of their compounds, so one that has been made can seem unstable, most of all where that element is among its competing phases. In our tests, the formation energies of CoSb, Co₂P, Zr₂Co, HfCo₂, FeGe, FeSi and Cr₃Si lay about 0.1 to 0.2 eV per atom above measured ones, but those of Pt's alloys with Cr or Fe (CrPt₃, FePt, FePt₃ and Fe₃Pt) lay about as far below."], "structure": {"cell": {"a": 3.648}, "sites": [[{"Co": 0.746, "Pt": 0.254}, "4a", 0, 0, 0]], "relaxed_in": "r²SCAN", "starting_structure": "one between the relaxed Co and Pt, both begun in the structure of Co, which is a measured one from the Crystallography Open Database"}, "values": {"mixing_energy_meV_per_atom": -29.0, "interaction_parameter_eV_per_shared_site": -0.153, "formation_energy_eV_per_atom": -0.029, "net_spin_moment_μB_per_atom": 1.51, "mean_sizes_of_spin_moments_in_atomic_spheres_μB": {"Co": 2.04, "Pt": 0.35}, "density_g_per_cm3": 12.8, "volume_Å3_per_atom": 12.13, "volume_above_vegards_law_percent": 2.2, "mean_nearest_neighbour_distances_Å": {"Co–Co": 2.55, "Co–Pt": 2.61, "Pt–Pt": 2.69}}, "ground_state": {"method": "r²SCAN", "program": "dft", "energy_above_hull_meV_per_atom": 89}, "notes_on_the_results": {"notes": ["Among measured and predicted phases the hull is of Co3Pt (P6_3/mmc) and CoPt2 (I4/mmm), and lies 118 meV per atom below the end members in this structure, from which the mixing energy is taken.", "The mixing energy takes the end members on the cell's own k-points, and would be −29.2 meV per atom with them on their usual meshes. In our tests on small cells of metals, the k-points left errors of up to 4 meV per atom in the mixing energy.", "The structure is the supercell's average, in Co's symmetry, and the atoms lie up to 0.20 Å from its sites. A learned potential took the relaxation's first steps, and DFT finished it."]}, "run_times": {"this_property": ["r²SCAN single point, 19 runs: from 1 s (1 atom, 15×15×15 k-mesh, light settings) to 56 s (1 atom, 9,450 k-points, spin-polarised) on 4 vCPUs, summing to 3.0 min.", "r²SCAN single point (63 atoms, 150 k-points, spin-polarised): 4.3 h on 32 vCPUs (Intel Xeon).", "r²SCAN relaxation, 7 runs: from 7 s (1 atom, 18×18×18 k-mesh, 5 steps) to 49 s (2 atoms, 4,000 k-points, spin-polarised, 8 steps) on 4 vCPUs, summing to 2.7 min.", "r²SCAN relaxation, 3 runs (spin-polarised): from 19 s (2 atoms, 10,976 k-points, 5 steps) to 12 h (63 atoms, 4×4×4 k-mesh, 7 steps) on 16 vCPUs (AMD EPYC), summing to 12 h.", "r²SCAN single point with band energies, 2 runs (1 atom): 2 s (14×14×14 k-mesh, bands at 376 k-points) and 11 s (27×27×27 k-mesh, bands at 515 k-points, spin-polarised) on 4 vCPUs.", "The learned potential PET-MAD, first guess at the structure, which DFT may not use (1 atom): 6 s on 4 vCPUs (AMD EPYC).", "The learned potential PET-OMat, relaxations of the shaken end members, with the choice of their supercell (63 atoms): 24 s on 4 vCPUs (AMD EPYC).", "icet and the learned potential PET-OMat, search for a special quasirandom structure, and its relaxation to start DFT from (63 atoms): 26 s on 4 vCPUs (AMD EPYC).", "Together these used 323 vCPU-hours.", "Its runs, timed or not, include those on its pure end members."]}}